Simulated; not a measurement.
{"formula": "Tm2CoIn8", "space_group": "P4/mmm", "property": "Bader charges", "method": {"name": "r²SCAN, with Bader's analysis of the density", "program": "our DFT code", "known_error": "In our tests on ten compounds of lanthanides with 4f in the core, our DFT code's charge on the lanthanide was 0.03 to 0.08 e higher than VASP's, and no other element's differed by more."}, "notes": ["Sites are numbered by element in the order of the structure's list, and are given only where an element's atoms differ by 0.05 e or more.", "A Bader charge is not an oxidation state: in a salt it's usually smaller, and in an alloy it also counts how the atoms share the space.", "Our own script averages the atoms' charges, and gives any maximum of the density on a bond between two like atoms of a non-metal or metalloid to those atoms.", "Electrons between the atoms, as in an electride, count as an atom's unless the density has a maximum there.", "The remaining notes are on the crystal's structure and ground state.", "Tm is calculated as trivalent, with its 4f electrons held in the core, so their moment and levels are left out. Its PAW file is pslibrary's, regenerated with an added f projector that was set by agreement with VASP."], "caution": "The crystal's structure or ground state is in some doubt; see the notes after the results.", "structure": {"cell": {"a": 4.536, "c": 12}, "sites": [["Tm", "2g", 0, 0, 0.3072], ["Co", "1a", 0, 0, 0], ["In", "2e", 0, 0.5, 0.5], ["In", "2h", 0.5, 0.5, 0.3067], ["In", "4i", 0, 0.5, 0.1197]], "relaxed_in": "r²SCAN", "starting_structure": "a calculated one from the Materials Project"}, "values": {"mean_charges_e": {"Tm": 1.38, "Co": -0.48, "In": -0.29}, "charges_of_unlike_sites_e": {"In1": -0.44, "In2": -0.51, "In3": -0.1}, "mean_basin_volumes_Å3": {"Tm": 17.2, "Co": 15.7, "In": 24.6}}, "ground_state": {"method": "r²SCAN", "program": "our DFT code", "energy_above_hull_meV_per_atom": 0, "magnetic_order_without_4f_moments": "antiferromagnetic", "kind_of_order_is_decided_in_this_method": false}, "notes_on_the_results": {"notes": ["The remaining notes are on the crystal's structure and ground state.", "The magnetic order is undecided, since the lowest states are too close to rank with confidence. Only some starts reach its moments, and DFT often gives such a metal moments that the real one lacks, so this one's may not be real."]}, "run_times": {"this_property": ["Our DFT code, r²SCAN single point with Bader charges (22 atoms, 256 k-points, spin-polarised): 1.7 min on 16 vCPUs (AMD EPYC)."]}}